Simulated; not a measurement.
{"formula": "BaNi2Ge2", "space_group": "C2/m", "property": "plasma frequency and Fermi velocity", "method": {"name": "r²SCAN", "program": "The DFT code and BoltzTraP2 26.3.1", "known_error": "In our tests on 28 metals, its plasma frequencies missed the measured ones by 13% in the median and were mostly too high, most of all in the magnets Fe and FeSn, at 1.7 and 2.6 times the measured."}, "notes": ["BoltzTraP2 interpolated the bands from 556 irreducible k-points. The sums over the Fermi surface are at 300 K, without spin–orbit coupling. The plasma frequency is Drude's, unscreened. All electrons are taken to have one mean free path λ, which isn't calculated. Correlations that make electrons heavier are left out."], "structure": {"cell": {"a": 5.531, "b": 6.527, "c": 6.13, "beta": 111.83}, "sites": [["Ba", "2a", 0, 0, 0], ["Ni", "4h", 0, 0.2035, 0.5], ["Ge", "4i", 0.3668, 0, 0.6485]], "relaxed_in": "r²SCAN", "starting_structure": "a calculated one from the Alexandria database"}, "values": {"plasma_frequency_eV": 3.16, "rms_fermi_velocity_1e5_m_per_s": 4.66, "resistivity_times_mean_free_path_1e-16_ohm_m2": 23.8, "lowest_plasma_frequency_eV": 2.95, "highest_plasma_frequency_eV": 3.34, "resistivity_times_mean_free_path_along_best_axis_1e-16_ohm_m2": 23.1, "resistivity_times_mean_free_path_along_worst_axis_1e-16_ohm_m2": 24.2}, "ground_state": {"method": "r²SCAN", "program": "dft", "energy_above_hull_meV_per_atom": 0, "magnetic_order": "none"}, "notes_on_the_results": {"notes": ["The plasma frequency is 3.34 eV at 20° from the normal to the ab plane, 3.18 at 20° from a and 2.95 along b, with a root mean square of 3.16. On their own k-mesh, these sums have 0.36 states per eV and atom at the Fermi level.", "The resistivity times λ is 23.1 × 10⁻¹⁶ Ω m² at 5° from the normal to the ab plane, 24.1 at 5° from a and 24.2 along b, with a harmonic mean of 23.8."]}, "run_times": {"this_property": ["r²SCAN single point with band energies (5 atoms, 432 k-points, bands at 222 k-points): 31 s on 4 vCPUs (Intel Xeon).", "r²SCAN single point with band energies, 2 runs (5 atoms, 432 k-points): 6 s (bands at 556 k-points) and 15 s (bands at 320 k-points) on 16 vCPUs.", "BoltzTraP2, band interpolation and Boltzmann transport, 2 runs (5 atoms, 4 bands): 4 s (222 irreducible k-points) and 4 s (556 irreducible k-points) on 4 vCPUs (AMD EPYC).", "Together these used 8.2 vCPU-minutes."]}}